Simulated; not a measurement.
{"formula": "Ca2Mg2In2N", "space_group": "I4_1/amd", "property": "surface energy and work function", "of": {"face": "(1 0 0)", "termination": "Ca2Mg2In2N, with Ca2Mg2In2N at 2.44 Å beneath it as cut"}, "method": {"name": "r²SCAN on a slab", "program": "dft", "known_error": "In our r²SCAN tests, work functions were 0.2 eV too low on average and up to 0.7 (37 faces of 16 crystals), and five elements' mean surface energies within 21% of measurement; compounds' are untested."}, "notes": ["The surface stress is rough: in our test on one face of a metal, it went from 0.8 to 1.9 N/m with the mesh and the thickness.", "The cut breaks 6.5 Ca–In (3.32 to 3.36 Å), 3.2 Ca–N (2.44 Å), 3.2 Mg–In (3.11 Å) and 1.6 In–In (3.00 Å) bonds per nm², besides 13.0 Mg–In (3.45 Å) contacts, for the two new faces together.", "The slab is bare and stoichiometric. A learned potential (PET-OMat) chose its cut and starting positions, from which r²SCAN relaxed it. A reconstruction may have been missed, and no other thickness was tried."], "values": {"surface_energy_J_per_m2": 0.7, "work_function_eV": 3.42, "tensile_surface_stress_averaged_over_directions_N_per_m": 1.5, "outer_atoms_move_out_from_slab_middle_A": {"Mg": {"least": -0.02, "greatest": 0.16}, "Ca": {"least": 0.07, "greatest": 0.21}, "N": -0.03, "In": {"least": -0.07, "greatest": 0.13}}}, "structure": {"origin_choice": 2, "cell": {"a": 4.876, "c": 25.252}, "sites": [["Ca", "8e", 0, 0.25, 0.1263], ["Mg", "8e", 0, 0.25, 0.7916], ["In", "8e", 0, 0.25, 0.2846], ["N", "4a", 0, 0.75, 0.125]], "relaxed_in": "r²SCAN", "starting_structure": "a calculated one, made by putting other elements into a structure from the Materials Project or the Crystallography Open Database and relaxing it with the learned potential PET-OMat", "slab": {"atoms": 70, "thickness_A": 12.2, "surface_cell": {"a": 4.88, "b": 25.25, "gamma": 90.0}}}, "ground_state": {"method": "r²SCAN", "program": "dft", "energy_above_hull_meV_per_atom": 42, "magnetic_order": "none"}, "run_times": {"this_property": ["The learned potential PET-OMat, first guess at the structure, which DFT may not use (14 atoms): 9 s on 4 vCPUs (AMD EPYC).", "The learned potential PET-OMat, screening and relaxations of candidate slabs, 4 runs: from 32 s (at most 112 atoms, 1 face) to 4.1 min (at most 112 atoms, 13 faces) on 16 vCPUs (AMD EPYC), summing to 6.8 min.", "r²SCAN relaxation in a fixed cell, 3 runs (cell with vacuum): from 14 s (14 atoms, 64 k-points, 5 steps) to 2.5 min (70 atoms, 16 k-points, 5 steps) on 16 vCPUs, summing to 5.0 min.", "r²SCAN single point, 6 runs: from 26 s (14 atoms, 144 k-points, cell with vacuum) to 97 s (70 atoms, 36 k-points, cell with vacuum) on 16 vCPUs, summing to 5.5 min.", "Together these used 4.6 vCPU-hours.", "These runs were for 3 cuts of its faces together."]}}